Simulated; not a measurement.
{"material": "amorphous SiO₂/largely crystalline HfO₂ with an oxide layer of 50% Sr and 50% Zr", "family": "dipole layers between amorphous silica and largely crystalline hafnia", "design": {"dopant": "Zr", "codopant": "Sr", "share": 50}, "added_cations_1e14_per_cm2": {"Sr": 3.63, "Zr": 3.63}, "method": "Learned potentials made this structure. NEP89 quenched the two films, and PET-MAD relaxed them, and then, with every mass set to 25 u, melted the middle of the stack at 5000 K, held it at 3200 K for 4.5 ps, cooled it to 1400 K in 9 ps and then to 100 K, and relaxed it. r²SCAN at 500 eV (PAW, Γ point, dipole correction) then relaxed it for up to 12 steps, towards 0.12 eV/Å. Atoms tagged 0 stayed where the potentials put them, and those tagged 2 moved as one body. The undoped stacks' and crystalline oxides' values were calculated beforehand in the DFT code, with the same PAW files. A threshold shift is the vacuum step of a blank, which is the same stack with a layer of HfO₂, less this stack's.", "check_against_measurements": "This method missed its check: for six elements, differences between mean shifts were 0.32 V off, where 0.25 was allowed and predicting no change gives 0.44. That supports a large change's direction, and not its size. The other quantities are unchecked. Measured with Sr alone, in other stacks: the most negative of five caps of unknown dose (Kirsch et al., Applied Physics Letters, 2008), whose shifts were 0.25 to 0.6 V in size (Sivasubramani et al., VLSI Symposium 2007). No measured shift was compared for Zr.", "limits": "There is no silicon channel, gate metal or fixed charge, and the layer was put at the interface by hand. The potentials have no explicit long-range electrostatics. PET-MAD's energies favour large dipoles more than r²SCAN's do, so it probably exaggerates differences between layers. The slab's free faces can set its gap. The melt's height is fixed by an assumed volume for each oxide, which the added thickness mostly repeats.", "note": "This is one small glass. Its step scatters from glass to glass by 0.6 to 1.2 V, depending on the layer, so only the mean of many is a prediction. A state's shares are as the DFT code divides it among the atoms, and another division would give other shares.", "zero_of_the_shifts": "The blank only adds HfO₂ to HfO₂, which should shift nothing, yet its vacuum step lies 0.26 ± 0.05 V from that of the stack with no layer, for an unknown cause. So the zero of these shifts is unsure by about that much, and those from the blank were mostly more negative than the measured ones.", "threshold_shift_of_all_cells_V": {"mean": -0.602, "standard_error": 0.078, "cells": 128, "mean_from_the_stack_with_no_layer": -0.338}, "r2SCAN": {"vacuum_step_hafnia_less_silica_eV": -1.242, "slab_gap_eV": 3.85, "highest_filled_state_shares": {"O": 0.95, "Si": 0.03, "Hf": 0.01, "Sr": 0.01, "Zr": 0.01}, "lowest_empty_state_shares": {"O": 0.36, "Si": 0.01, "Hf": 0.07, "Sr": 0.01, "Zr": 0.54}, "threshold_shift_V": -0.048, "largest_force_left_eV_per_angstrom": 0.065, "dopants": {"Sr": {"effective_coordination_number": 4.71, "oxygen_bond_angstrom": 2.539, "share_of_its_oxygens_on_Si": 0.43, "share_of_its_oxygens_on_Hf": 0.67}, "Zr": {"effective_coordination_number": 4.81, "oxygen_bond_angstrom": 2.041, "share_of_its_oxygens_on_Si": 0.65, "share_of_its_oxygens_on_Hf": 0.47}}, "Si_O_Si_bridges": 39, "oxygens_on_one_Si": 18, "O_O_bonds": 0}, "structure_from_the_learned_potentials": {"cell_angstrom": [10.5, 10.5, 29.0], "elements": "O Si O Si O O O Si Si Si Si O O O O O O O Si O O O O O O O O Si Si O O O Si Si Si Si O O O O O Si O Si Si O O Si O O O Si Si Si O O Si O O O O O O O O O O Si Si O O Si O O O Hf Hf O O O O Hf Hf O O Hf O O O Hf Hf O Hf O O O O O O Hf Hf Hf O Hf Hf O O O O O O O O O Hf Hf Hf O O O O Hf Hf O O O Hf O O Hf O Hf Hf O Hf O O O O Hf O O O O O Sr O Zr Zr O O O O O Zr O Sr Zr Sr O Sr O O O", "tags": "00011100100010000111001100100010110000110000111000011111110011111011111012211122112222122111112111222211121111111112222122222211112121212212222211111111111111111111", "positions_angstrom": [[5.39, 8.342, 5.732], [2.246, 3.444, 5.816], [2.34, 6.485, 7.8], [3.598, 8.852, 10.842], [8.963, 5.452, 10.403], [6.291, 9.615, 12.478], [1.194, 2.421, 5.099], [0.856, 8.887, 6.315], [7.612, 4.664, 9.958], [4.861, 2.137, 6.431], [2.404, 6.354, 6.171], [0.125, 1.775, 7.424], [9.843, 9.18, 10.105], [1.341, 10.381, 5.877], [5.27, 7.155, 8.048], [6.27, 3.005, 6.443], [5.158, 4.375, 8.291], [0.872, 4.972, 11.335], [1.942, 0.9, 10.889], [6.018, 7.112, 12.737], [3.773, 2.955, 5.524], [7.704, 4.504, 8.326], [8.942, 9.553, 12.525], [8.528, 4.807, 13.629], [3.962, 6.274, 5.802], [1.108, 8.76, 7.912], [2.476, 7.965, 10.065], [6.443, 4.4, 7.295], [5.823, 9.786, 6.346], [7.312, 9.922, 5.757], [7.695, 0.095, 10.448], [1.628, 7.661, 5.576], [5.49, 5.807, 11.929], [7.631, 10.403, 12.083], [0.986, 2.712, 8.404], [5.941, 8.342, 8.903], [6.418, 5.698, 6.303], [5.719, 9.681, 7.975], [2.404, 2.07, 11.95], [0.359, 7.881, 12.269], [4.353, 1.982, 7.982], [0.433, 1.247, 5.92], [5.031, 0.62, 5.872], [8.786, 10.09, 6.31], [10.362, 9.244, 11.682], [5.057, 8.51, 10.227], [3.844, 8.634, 12.454], [1.553, 7.498, 8.814], [9.752, 8.802, 6.047], [9.444, 0.815, 5.458], [1.853, 4.984, 5.481], [9.233, 4.797, 15.035], [0.008, 5.203, 9.99], [5.315, 8.549, 13.23], [3.19, 10.409, 10.595], [0.688, 1.927, 14.471], [1.711, 9.449, 15.895], [2.985, 3.802, 9.666], [0.121, 3.906, 9.051], [8.699, 10.322, 7.925], [7.531, 8.273, 9.222], [6.456, 5.656, 10.611], [3.924, 5.749, 11.592], [0.325, 6.612, 9.307], [1.419, 1.638, 9.564], [2.088, 3.343, 7.415], [7.598, 3.292, 10.743], [8.474, 9.628, 9.373], [4.366, 3.184, 9.093], [5.004, 2.645, 10.496], [7.507, 1.319, 12.818], [5.295, 6.881, 6.446], [3.634, 5.722, 19.143], [7.76, 0.555, 23.897], [7.432, 9.305, 22.084], [5.46, 5.799, 19.758], [8.626, 9.265, 19.839], [10.125, 9.21, 18.625], [10.201, 0.56, 23.846], [4.903, 9.311, 21.888], [2.681, 5.06, 16.563], [4.67, 4.029, 14.697], [1.07, 4.055, 22.373], [2.509, 4.054, 23.899], [4.95, 7.559, 23.846], [8.906, 5.805, 23.473], [8.488, 5.799, 16.15], [7.76, 4.055, 23.901], [2.183, 2.305, 22.085], [0.247, 2.118, 19.52], [7.516, 4.322, 17.229], [5.353, 8.794, 14.801], [2.142, 4.704, 18.46], [6.313, 0.648, 20.298], [2.51, 0.554, 23.899], [1.246, 0.504, 20.199], [2.002, 9.829, 17.49], [0.516, 5.804, 18.17], [7.432, 2.306, 22.086], [3.654, 5.804, 23.474], [3.655, 9.303, 23.473], [6.32, 4.056, 22.374], [9.075, 3.363, 15.895], [9.909, 5.764, 19.774], [2.956, 1.228, 17.348], [2.182, 9.305, 22.084], [6.296, 4.028, 20.273], [5.962, 7.664, 20.265], [0.957, 7.434, 20.29], [4.608, 0.385, 17.946], [6.962, 2.422, 17.865], [0.303, 1.656, 17.586], [7.107, 9.272, 18.529], [2.71, 0.121, 15.283], [7.39, 2.333, 19.719], [1.069, 0.555, 22.374], [8.906, 2.305, 23.474], [10.201, 4.06, 23.843], [10.155, 2.312, 21.889], [8.992, 1.077, 19.768], [7.761, 7.555, 23.898], [1.07, 7.555, 22.371], [8.905, 9.305, 23.473], [2.51, 7.553, 23.897], [10.154, 9.314, 21.887], [10.154, 5.814, 21.888], [5.302, 9.552, 19.537], [6.225, 3.798, 15.793], [8.66, 7.28, 19.828], [1.56, 9.115, 19.438], [2.182, 5.804, 22.084], [9.85, 1.374, 15.867], [6.32, 7.555, 22.373], [3.52, 8.735, 19.278], [6.319, 0.554, 22.372], [6.266, 5.754, 17.93], [7.433, 5.804, 22.087], [10.201, 7.56, 23.844], [0.843, 4.063, 20.165], [3.655, 2.304, 23.475], [4.905, 2.311, 21.89], [4.95, 4.059, 23.846], [4.951, 0.556, 23.845], [4.904, 5.814, 21.889], [2.414, 2.682, 18.601], [6.077, 1.023, 15.846], [0.253, 5.376, 14.888], [2.553, 1.858, 14.073], [2.123, 5.936, 14.932], [4.79, 2.224, 13.585], [2.663, 4.046, 13.724], [8.793, 4.004, 19.121], [0.186, 9.812, 15.592], [0.833, 0.055, 11.721], [6.23, 2.643, 12.055], [2.172, 7.912, 15.621], [8.724, 6.761, 12.46], [2.638, 4.205, 11.578], [4.614, 7.352, 16.588], [8.261, 0.292, 15.908], [8.835, 8.506, 16.598], [4.195, 5.977, 14.677], [3.568, 2.473, 15.862], [5.767, 4.489, 12.883]]}, "structure_after_r2SCAN": {"cell_angstrom": [10.5, 10.5, 29.0], "elements": "O Si O Si O O O Si Si Si Si O O O O O O O Si O O O O O O O O Si Si O O O Si Si Si Si O O O O O Si O Si Si O O Si O O O Si Si Si O O Si O O O O O O O O O O Si Si O O Si O O O Hf Hf O O O O Hf Hf O O Hf O O O Hf Hf O Hf O O O O O O Hf Hf Hf O Hf Hf O O O O O O O O O Hf Hf Hf O O O O Hf Hf O O O Hf O O Hf O Hf Hf O Hf O O O O Hf O O O O O Sr O Zr Zr O O O O O Zr O Sr Zr Sr O Sr O O O", "tags": "00011100100010000111001100100010110000110000111000011111110011111011111012211122112222122111112111222211121111111112222122222211112121212212222211111111111111111111", "positions_angstrom": [[5.39, 8.342, 5.732], [2.246, 3.444, 5.816], [2.34, 6.485, 7.8], [3.594, 8.856, 10.832], [8.978, 5.441, 10.408], [6.283, 9.665, 12.44], [1.194, 2.421, 5.099], [0.856, 8.887, 6.315], [7.622, 4.668, 9.955], [4.861, 2.137, 6.431], [2.404, 6.354, 6.171], [0.125, 1.775, 7.424], [9.841, 9.182, 10.122], [1.341, 10.381, 5.877], [5.27, 7.155, 8.048], [6.27, 3.005, 6.443], [5.158, 4.375, 8.291], [0.905, 5.013, 11.311], [1.955, 0.904, 10.858], [6.029, 7.154, 12.698], [3.773, 2.955, 5.524], [7.704, 4.504, 8.326], [8.94, 9.595, 12.525], [8.435, 4.694, 13.438], [3.962, 6.274, 5.802], [1.108, 8.76, 7.912], [2.461, 7.972, 10.07], [6.443, 4.4, 7.295], [5.823, 9.786, 6.346], [7.312, 9.922, 5.757], [7.714, 0.127, 10.437], [1.628, 7.661, 5.576], [5.481, 5.86, 11.881], [7.634, 10.448, 12.07], [0.986, 2.712, 8.404], [5.941, 8.342, 8.903], [6.418, 5.698, 6.303], [5.719, 9.681, 7.975], [2.424, 2.1, 11.873], [0.36, 7.919, 12.309], [4.353, 1.982, 7.982], [0.433, 1.247, 5.92], [5.031, 0.62, 5.872], [8.786, 10.09, 6.31], [10.363, 9.273, 11.695], [5.05, 8.506, 10.221], [3.848, 8.662, 12.444], [1.553, 7.498, 8.814], [9.752, 8.802, 6.047], [9.444, 0.815, 5.458], [1.853, 4.984, 5.481], [9.156, 4.794, 14.839], [0.018, 5.21, 9.98], [5.328, 8.585, 13.195], [3.199, 10.411, 10.565], [0.626, 1.971, 14.301], [1.635, 9.486, 15.726], [2.97, 3.798, 9.617], [0.121, 3.906, 9.051], [8.699, 10.322, 7.925], [7.529, 8.287, 9.234], [6.486, 5.689, 10.594], [3.93, 5.83, 11.481], [0.311, 6.62, 9.286], [1.421, 1.616, 9.531], [2.088, 3.343, 7.415], [7.572, 3.288, 10.715], [8.479, 9.639, 9.378], [4.368, 3.183, 9.088], [4.982, 2.684, 10.512], [7.508, 1.36, 12.814], [5.295, 6.881, 6.446], [3.595, 5.768, 18.886], [7.721, 0.61, 23.71], [7.392, 9.36, 21.896], [5.398, 5.85, 19.577], [8.544, 9.356, 19.65], [10.052, 9.259, 18.451], [10.161, 0.615, 23.659], [4.864, 9.366, 21.7], [2.546, 5.037, 16.347], [4.563, 4.1, 14.655], [1.03, 4.11, 22.185], [2.47, 4.109, 23.712], [4.911, 7.615, 23.658], [8.866, 5.86, 23.285], [8.392, 5.843, 15.897], [7.72, 4.11, 23.714], [2.143, 2.36, 21.897], [0.247, 2.168, 19.347], [7.48, 4.41, 17.081], [5.394, 8.829, 14.767], [2.061, 4.765, 18.265], [6.324, 0.674, 20.11], [2.47, 0.609, 23.711], [1.231, 0.546, 20.008], [1.935, 9.84, 17.317], [0.448, 5.883, 17.983], [7.393, 2.362, 21.898], [3.615, 5.86, 23.286], [3.616, 9.359, 23.285], [6.28, 4.112, 22.186], [9.052, 3.412, 15.774], [9.85, 5.846, 19.599], [2.841, 1.272, 17.224], [2.142, 9.36, 21.897], [6.237, 4.085, 20.089], [5.91, 7.712, 20.078], [0.918, 7.472, 20.104], [4.5, 0.458, 17.833], [6.938, 2.482, 17.695], [0.331, 1.677, 17.401], [7.027, 9.312, 18.321], [2.648, 0.146, 15.126], [7.355, 2.399, 19.539], [1.029, 0.61, 22.186], [8.866, 2.361, 23.287], [10.161, 4.116, 23.655], [10.115, 2.367, 21.701], [8.978, 1.16, 19.564], [7.721, 7.61, 23.711], [1.03, 7.61, 22.183], [8.866, 9.36, 23.286], [2.47, 7.609, 23.709], [10.114, 9.369, 21.699], [10.114, 5.869, 21.7], [5.241, 9.597, 19.363], [6.141, 3.857, 15.699], [8.624, 7.378, 19.717], [1.5, 9.148, 19.25], [2.143, 5.859, 21.897], [9.807, 1.415, 15.708], [6.28, 7.61, 22.185], [3.471, 8.746, 19.07], [6.279, 0.61, 22.185], [6.249, 5.851, 17.777], [7.393, 5.859, 21.899], [10.161, 7.615, 23.656], [0.781, 4.138, 19.978], [3.615, 2.359, 23.287], [4.865, 2.366, 21.703], [4.91, 4.114, 23.658], [4.911, 0.612, 23.657], [4.864, 5.869, 21.701], [2.349, 2.75, 18.47], [6.01, 1.096, 15.766], [0.141, 5.453, 14.641], [2.5, 1.886, 13.968], [2.027, 5.993, 14.732], [4.75, 2.274, 13.548], [2.614, 4.092, 13.624], [8.712, 4.116, 18.94], [0.114, 9.862, 15.425], [0.854, 0.072, 11.714], [6.225, 2.698, 12.076], [2.082, 7.95, 15.452], [8.732, 6.77, 12.452], [2.68, 4.255, 11.512], [4.504, 7.44, 16.513], [8.203, 0.365, 15.769], [8.712, 8.578, 16.392], [4.108, 6.059, 14.578], [3.468, 2.514, 15.767], [5.673, 4.545, 12.842]]}, "run_times": ["melt and quench of 2 cells with the learned potential PET-MAD, 64 runs (164 atoms): 3,184 to 4,962 s each on 4 vCPUs (AMD EPYC, Intel Xeon).", "r²SCAN relaxation, 128 runs (164 atoms): 120 to 1,260 s each on 16 vCPUs (AMD EPYC, Intel Xeon).", "HSE06 single point, 4 runs (164 atoms): 461 to 1,024 s each on 16 vCPUs (AMD EPYC, Intel Xeon)."]}